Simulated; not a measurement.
{"formula": "Pt14CuGa", "space_group": "Amm2", "property": "orbital make-up of the electronic states", "method": {"name": "r²SCAN, with Löwdin's projections of the states", "program": "our DFT code", "known_error": "In our tests on 61 crystals, our DFT code and VASP agreed within 0.05 eV on a centre and 1 point on a share nine times in ten, but another choice of orbitals often changes a share by 10 to 60% of itself, and typically moves a centre by 0.1 eV, or by 0.3 for an early metal's d and 0.7 for a metal's p."}, "notes": ["Our DFT code projects the states on free atoms' orbitals, made orthogonal by Löwdin's method, and our own script averages over energy, so counts and shares are approximate.", "A shell's centre is the mean energy of the middle 80% of its filled states, over all its element's atoms, and its marks are the means around their 10% and 90% points. Its count includes its share of the bonds, so a formally empty shell has one too.", "Energies are from the Fermi level, and states are counted down to −12 eV, or −17 for Ga 4s and Ga 4p. A shell may have gaps between its marks, so its centre is a mean and needn't be a level. Weight in a distant band can pull a mark far out, and the centre too.", "Densities of states are of both spins, and are converged to about 5%, except beside narrow peaks and in dips. Those at the Fermi level are averaged over about 0.1 eV, so beside a steep edge they take in its tail.", "The rest of the states lies in shells that aren't named, such as most elements' outer s, or in no orbital, as between the atoms. Most metals' empty p shells aren't projected on, so their neighbours' counts and shares take in part of that weight.", "These states are calculated without spin–orbit coupling, which would split Pt 5d."], "caution": "The crystal's structure or ground state is in some doubt; see the notes after the results.", "values": {"filled_shells": {"Pt 5d": {"electrons_per_atom": 8.9, "centre_eV": -3.39, "lower_mark_eV": -6.1, "upper_mark_eV": -0.7}, "Cu 3d": {"electrons_per_atom": 9.8, "centre_eV": -2.3, "lower_mark_eV": -4.1, "upper_mark_eV": -0.9}, "Ga 4s": {"electrons_per_atom": 1.2, "centre_eV": -7.65, "lower_mark_eV": -9.8, "upper_mark_eV": -1.8}, "Ga 4p": {"electrons_per_atom": 2.3, "centre_eV": -4.9, "lower_mark_eV": -7.6, "upper_mark_eV": -1.6}}, "states_at_the_fermi_level_per_eV_per_atom": 1.29, "mean_states_per_eV_per_atom_in_ranges_from_the_fermi_level": {"−1.5 to 0 eV": 1.27, "−0.3 to 0 eV": 1.29, "0 to 0.3 eV": 1.09, "0 to 1.5 eV": 0.5}, "shares_at_the_fermi_level_percent": {"Pt 5d": 92, "Cu 3d": 1, "Ga 4p": 1, "the rest": 5}, "states_at_the_fermi_level_per_eV_per_atom_of_its_element": {"Pt 5d": 1.36, "Cu 3d": 0.29, "Ga 4s": 0.094, "Ga 4p": 0.15}}, "structure": {"cell": {"a": 9.168, "b": 5.512, "c": 9.526}, "sites": [["Pt", "2a", 0, 0, 0], ["Pt", "2a", 0, 0, 0.4994], ["Pt", "4c", 0.2529, 0, 0.6712], ["Pt", "4c", 0.2539, 0, 0.1725], ["Pt", "4d", 0, 0.25, 0.7508], ["Pt", "4e", 0.5, 0.2495, 0.596], ["Pt", "8f", 0.2621, 0.2496, 0.9201], ["Cu", "2b", 0.5, 0, 0.3418], ["Ga", "2b", 0.5, 0, 0.8436]], "relaxed_in": "r²SCAN", "starting_structure": "a calculated one from the Alexandria database"}, "ground_state": {"method": "r²SCAN", "program": "our DFT code", "energy_above_hull_meV_per_atom": 52, "magnetic_order": "none"}, "notes_on_the_results": {"notes": ["Within 1.5 eV of the Fermi level the density of states, per eV and atom and averaged over about 0.1 eV, is highest (1.46) at −0.45 eV. Within 1.5 eV of the Fermi level it is lowest (0.28) at the upper end of that range.", "The remaining notes are on the crystal's structure and ground state.", "Started from a learned potential's guess instead, DFT relaxes the crystal into another form, with space group Amm2 and 15.14 Å³ per atom, which is 4 meV per atom lower."]}, "run_times": {"this_property": ["Our DFT code, r²SCAN single point with density of states (16 atoms, 256 k-points, 1,372-point k-mesh for the density of states): 4.4 min on 16 vCPUs (Intel Xeon)."]}}